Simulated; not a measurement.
{"formula": "RbGdCuTe3", "space_group": "Cmcm", "property": "Mössbauer parameters", "of": {"nucleus": "155Gd"}, "method": {"name": "r²SCAN+rVV10", "program": "dft", "known_error": "In our tests its isomer shifts missed 17 measured ones by 0.02 mm/s on average, of a range of 0.7."}, "notes": ["The parameters are for atoms at rest. Velocities are for the γ ray of 86.5 keV. The coupling is eQVzz, for the ground level's tabulated quadrupole moment Q of +1270 mb (Stone, IAEA, INDC(NDS)-0833, 2021).", "The isomer shift is against a source in SmPd₃, from the density at the nucleus by a straight line that is fitted to the measured shifts of 17 sites. Thirteen of those sites are in closely related silicides, and none is in an oxide. In our tests on three metals, Vzz was 0.4 to 1.6 times the measured one.", "Spin–orbit coupling is left out, which can move the gradients at and beside Gd and Te. In our tests it moved some heavy elements' by next to nothing, and Bi's in Bi₂Se₃ by over half.", "The gradients are those of the magnetic state, whose order, uneven filling of the orbitals or slight distortion can give a site a gradient or an asymmetry that the structure's symmetry forbids."], "caution": "The crystal's structure or ground state is in some doubt; see the notes after the results.", "values": {"sites": {"Gd": {"isomer_shift_mm_per_s": 0.51, "quadrupole_coupling_mm_per_s": -1.34, "Vzz_1e21_V_per_m2": -3.04, "asymmetry": 0.42, "Vzz_axis": "at 82° to its shortest bond (to Te)"}}}, "structure": {"cell": {"a": 4.239, "b": 16.197, "c": 11.441}, "sites": [["Rb", "4c", 0, 0.257, 0.25], ["Gd", "4a", 0, 0, 0], ["Cu", "4c", 0, 0.5355, 0.25], ["Te", "4c", 0, 0.9374, 0.25], ["Te", "8f", 0, 0.3706, 0.5654]], "relaxed_in": "r²SCAN+rVV10", "starting_structure": "a calculated one from the Open Quantum Materials Database"}, "ground_state": {"method": "r²SCAN+rVV10", "program": "dft", "energy_above_hull_meV_per_atom": 52, "magnetic_order": "ferromagnetic", "kind_of_order_is_decided_in_this_method": false}, "notes_on_the_results": {"notes": ["No hyperfine field is given, since in our tests at Eu and Gd its contact part was 3 to 8 times the whole measured field.", "The remaining notes are on the crystal's structure and ground state.", "The magnetic order is undecided, since the lowest states are too close to rank with confidence.", "r²SCAN+rVV10 can choose the wrong magnetic order in a metal."]}, "run_times": {"this_property": ["r²SCAN+rVV10 single point with electric field gradients, 2 runs (12 atoms, spin-polarised): 2.4 min (270 k-points) and 3.3 min (480 k-points) on 16 vCPUs (Intel Xeon)."]}}